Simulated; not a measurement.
{"formula": "Li4MnHfO6", "space_group": "C2", "property": "electric field gradients and quadrupole couplings", "method": {"name": "r²SCAN+U (U = 1.7 eV on Mn)", "program": "dft", "known_error": "In our tests on 74 crystals, none a known magnet or with a U, 83 quadrupole couplings lay typically 10% from the measured ones, but small ones can be far off, and in four salts with nearly degenerate d orbitals Fe's Mössbauer splittings were mostly 1.6 to 3 times too large."}, "notes": ["The gradients are for atoms at rest. Vzz is the tensor's principal value of largest size. A coupling is the size of eQVzz/h, for the isotope's tabulated quadrupole moment Q (Stone, IAEA, INDC(NDS)-0833, 2021). A site's number counts its element's sites in the structure's order.", "Spin–orbit coupling is left out, which can move the gradients at and beside Hf. In our tests it moved some heavy elements' by next to nothing, and Bi's in Bi₂Se₃ by over half.", "The gradients are those of the magnetic state, whose order, uneven filling of the orbitals or slight distortion can give a site a gradient or an asymmetry that the structure's symmetry forbids. Where it makes a site's atoms differ, the largest is given. An NQR line leaves out the hyperfine field of that order, which would split it.", "The remaining notes are on the crystal's structure and ground state.", "In our tests on oxides, the gap in r²SCAN with a U missed measured ones by 0.5 eV on average, and was about as often too wide as too narrow.", "r²SCAN+U can choose the wrong magnetic order, or give one to a crystal that really has none."], "caution": "Some of these results are doubtful; see the notes after them.", "structure": {"cell": {"a": 5.123, "b": 8.957, "c": 5.085, "beta": 108.61}, "sites": [["Li", "2a", 0, 0, 0], ["Li", "2a", 0, 0.2999, 0], ["Li", "2a", 0, 0.6795, 0], ["Li", "2b", 0, 0.8291, 0.5], ["Mn", "2b", 0, 0.162, 0.5], ["Hf", "2b", 0, 0.4946, 0.5], ["O", "4c", 0.2198, 0.3191, 0.7324], ["O", "4c", 0.2353, 0.1574, 0.2727], ["O", "4c", 0.2324, 0.0141, 0.7292]], "relaxed_in": "r²SCAN+U (U = 1.7 eV on Mn)", "starting_structure": "a calculated one from the Open Quantum Materials Database"}, "values": {"sites": {"Li1": {"Vzz_1e21_V_per_m2": -0.116, "asymmetry": 0.59, "isotope": "7Li", "quadrupole_coupling_size_MHz": 0.112, "highest_NQR_line_MHz": 0.059}, "Li2": {"Vzz_1e21_V_per_m2": -0.106, "asymmetry": 0.78, "isotope": "7Li", "quadrupole_coupling_size_MHz": 0.103, "highest_NQR_line_MHz": 0.056}, "Li3": {"Vzz_1e21_V_per_m2": 0.139, "asymmetry": 0.68, "isotope": "7Li", "quadrupole_coupling_size_MHz": 0.134, "highest_NQR_line_MHz": 0.072}, "Li4": {"Vzz_1e21_V_per_m2": -0.016, "asymmetry": 0.88, "isotope": "7Li", "quadrupole_coupling_size_MHz": 0.015, "highest_NQR_line_MHz": 0.008}, "Mn": {"Vzz_1e21_V_per_m2": -0.59, "asymmetry": 0.64, "Vzz_axis": "at 71° to its shortest bond (to O)", "isotope": "55Mn", "quadrupole_coupling_size_MHz": 4.74, "highest_NQR_line_MHz": 1.33}, "Hf": {"Vzz_1e21_V_per_m2": 14.1, "asymmetry": 0.09, "isotope": "177Hf", "quadrupole_coupling_size_MHz": 1152, "highest_NQR_line_MHz": 247}, "O1": {"Vzz_1e21_V_per_m2": 6.55, "asymmetry": 0.16, "isotope": "17O", "quadrupole_coupling_size_MHz": 4.05, "highest_NQR_line_MHz": 1.21}, "O2": {"Vzz_1e21_V_per_m2": 6.61, "asymmetry": 0.19, "isotope": "17O", "quadrupole_coupling_size_MHz": 4.09, "highest_NQR_line_MHz": 1.22}, "O3": {"Vzz_1e21_V_per_m2": 7.07, "asymmetry": 0.17, "isotope": "17O", "quadrupole_coupling_size_MHz": 4.37, "highest_NQR_line_MHz": 1.3}}}, "ground_state": {"method": "r²SCAN+U", "program": "dft", "energy_above_hull_meV_per_atom": 31, "magnetic_order": "ferromagnetic", "kind_of_order_is_decided_in_this_method": false}, "notes_on_the_results": {"notes": ["By Löwdin's projections, Mn's d orbitals hold 5.00 electrons, and dxy + dx²−y² − (dxz + dyz)/2 − dz² is 0.00, with z along the axis of Vzz. These counts move charge from anions to cations, so they compare only between sites with like neighbours, and to about 0.03 electron. A positive imbalance makes Vzz more positive, but uneven p orbitals, which aren't counted, often outweigh it.", "Where the asymmetry is near 1, Vzz's sign and axis say little.", "The remaining notes are on the crystal's structure and ground state.", "The magnetic order is undecided, since the lowest states are too close to rank with confidence.", "The gap depends on the order: in r²SCAN+U and on the same k-points, another state, with opposed spins and no net moment, has a gap that is 0.27 eV wider."]}, "run_times": {"this_property": ["r²SCAN+U single point with electric field gradients (12 atoms, 8×8×8 k-mesh, spin-polarised): 50 s on 16 vCPUs (Intel Xeon).", "r²SCAN+U single point (12 atoms, 8×8×8 k-mesh, spin-polarised): 52 s on 16 vCPUs (Intel Xeon).", "Together these used 27 vCPU-minutes."]}}